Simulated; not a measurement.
{"formula": "Hf6CrSb2", "space_group": "P-62m", "property": "electric field gradients and quadrupole couplings", "method": {"name": "r²SCAN", "program": "dft", "known_error": "In our tests on 74 crystals, none a known magnet or with a U, 83 quadrupole couplings lay typically 10% from the measured ones, but small ones can be far off, and in four salts with nearly degenerate d orbitals Fe's Mössbauer splittings were mostly 1.6 to 3 times too large."}, "notes": ["The gradients are for atoms at rest. Vzz is the tensor's principal value of largest size. A coupling is the size of eQVzz/h, for the isotope's tabulated quadrupole moment Q (Stone, IAEA, INDC(NDS)-0833, 2021). A site's number counts its element's sites in the structure's order.", "Spin–orbit coupling is left out, which can move the gradients at and beside Hf and Sb. In our tests it moved some heavy elements' by next to nothing, and Bi's in Bi₂Se₃ by over half.", "The gradients are those of the magnetic state, whose order, uneven filling of the orbitals or slight distortion can give a site a gradient or an asymmetry that the structure's symmetry forbids. Where it makes a site's atoms differ, the largest is given. An NQR line leaves out the hyperfine field of that order, which would split it.", "The remaining notes are on the crystal's structure and ground state.", "r²SCAN puts the magnetic metals Cr, Fe and Co too low in energy beside many of their compounds, so one that has been made can seem unstable, most of all where that element is among its competing phases.", "r²SCAN can give a metal moments that are too large, or that the real one lacks, and can choose the wrong order."], "caution": "Some of these results are doubtful; see the notes after them.", "structure": {"cell": {"a": 7.677, "c": 3.71}, "sites": [["Hf", "3f", 0.3953, 0, 0], ["Hf", "3g", 0.757, 0, 0.5], ["Cr", "1a", 0, 0, 0], ["Sb", "2d", "1/3", "2/3", 0.5]], "relaxed_in": "r²SCAN", "starting_structure": "a calculated one from the Open Quantum Materials Database"}, "values": {"sites": {"Hf1": {"Vzz_1e21_V_per_m2": -17.4, "asymmetry": 0.76, "isotope": "177Hf", "quadrupole_coupling_size_MHz": 1419, "highest_NQR_line_MHz": 285}, "Hf2": {"Vzz_1e21_V_per_m2": -4.26, "asymmetry": 0.72, "isotope": "177Hf", "quadrupole_coupling_size_MHz": 347, "highest_NQR_line_MHz": 70.3}, "Cr": {"Vzz_1e21_V_per_m2": 4.74, "asymmetry": 0.0, "isotope": "53Cr", "quadrupole_coupling_size_MHz": 17.2, "highest_NQR_line_MHz": 8.6}, "Sb": {"Vzz_1e21_V_per_m2": -0.54, "asymmetry": 0.0, "Vzz_axis": "along c", "isotope": "121Sb", "quadrupole_coupling_size_MHz": 7.12, "highest_NQR_line_MHz": 2.14}}}, "ground_state": {"method": "r²SCAN", "program": "dft", "energy_above_hull_meV_per_atom": 24, "magnetic_order": "ferromagnetic"}, "notes_on_the_results": {"notes": ["At Sb, a coarser mesh of k-points changes the gradient by 5%.", "By Löwdin's projections, Sb's p orbital along the axis of Vzz holds 1.23 electrons, and the two across it 1.25 each on average. These counts move charge from anions to cations, so they compare only between sites with like neighbours, and to about 0.03 electron. In our tests an imbalance of under 0.2 electron followed the gradient poorly.", "At Hf1, Hf2 and Cr, a coarser mesh of k-points may change the gradient by up to a quarter, or by 0.04 × 10²¹ V/m² where it is small."]}, "run_times": {"this_property": ["r²SCAN single point with electric field gradients, 2 runs (9 atoms, spin-polarised): 55 s (1,377 k-points) and 2.8 min (2,662 k-points) on 16 vCPUs (AMD EPYC).", "r²SCAN single point (9 atoms, 768 k-points, spin-polarised): 81 s on 16 vCPUs (AMD EPYC).", "Together these used 80 vCPU-minutes."]}}